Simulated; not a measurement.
{"formula": "LaMnNiSi2", "space_group": "I-4m2", "property": "electric field gradients and quadrupole couplings", "method": {"name": "r²SCAN", "program": "our DFT code", "known_error": "In our tests on 74 crystals, none a known magnet or with a U, 83 quadrupole couplings lay typically 10% from the measured ones, but small ones can be far off, and in four salts with nearly degenerate d orbitals Fe's Mössbauer splittings were mostly 1.6 to 3 times too large."}, "notes": ["The gradients are for atoms at rest. Vzz is the tensor's principal value of largest size. A coupling is the size of eQVzz/h, for the isotope's tabulated quadrupole moment Q (Stone, IAEA, INDC(NDS)-0833, 2021).", "The gradient at Ni is less sure than the known error says. In our repeats of gradients over 0.3 × 10²¹ V/m² that passed our other checks, our DFT code's and VASP's sizes differed by over a quarter at 17 of 48 sites of Ni and 12 of 44 of Ir, against 4% of all others.", "The gradients are those of the magnetic state, whose order, uneven filling of the orbitals or slight distortion can give a site a gradient or an asymmetry that the structure's symmetry forbids. Where it makes a site's atoms differ, the largest is given. An NQR line leaves out the hyperfine field of that order, which would split it.", "The remaining notes are on the crystal's structure and ground state.", "r²SCAN can give a metal moments that are too large, or that the real one lacks, and can choose the wrong order."], "caution": "Some of these results are doubtful; see the notes after them.", "structure": {"cell": {"a": 4.142, "c": 10.095}, "sites": [["La", "2a", 0, 0, 0], ["Mn", "2c", 0, 0.5, 0.25], ["Ni", "2d", 0, 0.5, 0.75], ["Si", "4e", 0, 0, 0.3759]], "relaxed_in": "r²SCAN", "starting_structure": "a calculated one from the Open Quantum Materials Database"}, "values": {"sites": {"La": {"Vzz_1e21_V_per_m2": -0.21, "asymmetry": 0.0, "isotope": "139La", "quadrupole_coupling_size_MHz": 1.07, "highest_NQR_line_MHz": 0.229}, "Mn": {"Vzz_1e21_V_per_m2": 0.15, "asymmetry": 0.0, "Vzz_axis": "along c", "isotope": "55Mn", "quadrupole_coupling_size_MHz": 1.16, "highest_NQR_line_MHz": 0.349}, "Ni": {"Vzz_1e21_V_per_m2": 0.4, "asymmetry": 0.0, "isotope": "61Ni", "quadrupole_coupling_size_MHz": 1.57, "highest_NQR_line_MHz": 0.784}, "Si": {"Vzz_1e21_V_per_m2": 3.07, "asymmetry": 0.85}}}, "ground_state": {"method": "r²SCAN", "program": "our DFT code", "energy_above_hull_meV_per_atom": 12, "magnetic_order": "ferromagnetic"}, "notes_on_the_results": {"notes": ["By Löwdin's projections, Mn's d orbitals hold 5.61 electrons, and dxy + dx²−y² − (dxz + dyz)/2 − dz² is +0.03, with z along the axis of Vzz. These counts move charge from anions to cations, so they compare only between sites with like neighbours, and to about 0.03 electron. A positive imbalance makes Vzz more positive, but uneven p orbitals, which aren't counted, often outweigh it.", "At La, Ni and Si, a coarser mesh of k-points may change the gradient by up to a quarter, or by 0.04 × 10²¹ V/m² where it is small.", "Where the asymmetry is near 1, Vzz's sign and axis say little."]}, "run_times": {"this_property": ["Our DFT code, r²SCAN single point with electric field gradients (5 atoms, 4,608 k-points, spin-polarised): 57 s on 16 vCPUs (AMD EPYC).", "Our DFT code, r²SCAN single point with electric field gradients (5 atoms, 2,025 k-points, spin-polarised): 1.7 min on 4 vCPUs (AMD EPYC).", "Our DFT code, r²SCAN single point (5 atoms, 972 k-points, spin-polarised): 73 s on 4 vCPUs (AMD EPYC).", "Together these used 27 vCPU-minutes."]}}